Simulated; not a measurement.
{"material": "Pnma Ir₃Si₄(100) on Pnma Ir₂Si(001)", "family": "joints between two conductors", "design": {"substrate": "Ir2Si", "film": "Ir3Si4", "fit": 1}, "method": "One abrupt interface between two stoichiometric slabs in vacuum, at 0 K, with the film strained to the substrate. Indices are on the axes of each space group's standard setting. Each crystal was relaxed beforehand in r²SCAN+rVV10 in VASP. The learned potential PET-MAD ranked its faces and endings, and with D3 chose the arrangement, and but for magnetic metals and some other magnets set the film's thinning and inner displacements and each slab's far face, which DFT holds as they are. r²SCAN+rVV10 in our DFT code (PAW, 480 eV, dipole correction) relaxed up to 6 Å on each side of the interface, and the same atoms of each slab alone, for up to three pairs of endings. The values are those of the pair with the highest work of separation less the cost of its two cuts, which is the potential's less what the bare slabs gain in DFT.", "check_against_measurements": {"summary": "The works were compared with published values for 30 pairs. The 6 pairs of solid elements, whose values rest on estimated surface energies, were 0.27 J/m² off (root mean square), but the 24 of a metal on a carbide, nitride or boride, mostly measured as liquid drops and then raised by 28% (the median by which the solid metals' calculated surface energies exceed their liquids' measured surface tensions), were 1.3 J/m² too high on average, and their differences hardly beat predicting none (1.15 against 1.26 J/m²). The work functions of 41 faces, nearly all of elements, were 0.31 eV off, and 0.11 eV too low on average. Works between other compounds, and the distance, are unchecked. About a fifth of the library was added after this comparison: most of its magnets, ordered alloys and semimetals, every crystal of over 24 atoms, and those with Pr, Nd or a noble gas.", "properties": {"work of separation": {"bar": "missed, with an error in a change of 1.18 J/m², against a bar of 0.45 and 1.44 for predicting no change", "least_change_taken_as_resolved": "1.45 J/m²"}, "contact potential": {"bar": "missed, with an error in a change of 0.41 eV, against a bar of 0.30 and 0.82 for predicting no change", "least_change_taken_as_resolved": "0.45 eV"}}}, "warnings": ["Only those faces of Ir₃Si₄ that have small cells were tried, so it may have one of lower energy.", "Nothing tests how far the two crystals would react in time, or whether this interface could be grown. Other faces, endings or oxygen contents can give very different values."], "substrate": {"formula": "Ir2Si", "space_group": "Pnma", "lattice_lengths_A": [5.265, 3.976, 7.646], "face": "(001)", "cells_in_the_ending": 1, "outer_planes_before_relaxing": "IrSi, Ir at 1.0 Å, Ir at 1.7 Å, IrSi at 2.6 Å", "on_the_relaxed_bare_face": "each element's outermost atom lies at a depth of 0.0 Å for Ir and 0.1 Å for Si", "bare_work_function_eV": 5.11}, "film": {"formula": "Ir3Si4", "space_group": "Pnma", "lattice_lengths_A": [18.859, 3.691, 5.79], "face": "(100)", "cells_in_the_ending": 1, "outer_planes_before_relaxing": "Si, Si at 1.0 Å, Ir₂ at 1.6 Å, Si at 2.6 Å", "on_the_relaxed_bare_face": "each element's outermost atom lies at a depth of 0.0 Å for Si and 1.5 Å for Ir", "note": "The lattice lengths are the unstrained crystal's, and the bare levels the strained film's.", "bare_work_function_eV": 4.6}, "fit": "3 cells of Ir₃Si₄(100) on 3 of Ir₂Si(001), with [011] along [1-10], in 62.8 Å² and 156 atoms; the film is strained by +2.3% and −4.3% in the plane and +0.5% along its normal", "values": {"work_of_separation_J_per_m2": 3.97, "shortest_distance_across_A": 2.3, "contact_potential_eV": -0.51}, "standard_errors": {}, "definitions": {"work_of_separation_J_per_m2": "The energy to part the interface into two relaxed slabs, with the film still strained.", "shortest_distance_across_A": "The shortest distance between an atom of the substrate and one of the film.", "contact_potential_eV": "The film's work function less the substrate's, on the bare faces that join."}, "search": ["the learned potential PET-MAD, with D3's dispersion, relaxed 48 placings of 3 pairs of endings, and has a work of separation of 4.21 J/m² for this one", "Ir₂Si ends, before relaxing and in one cell of its face, in IrSi, Ir at 1.0 Å, Ir at 1.7 Å, IrSi at 2.6 Å", "Ir₃Si₄ ends, before relaxing and in one cell of its face, in Si, Si at 1.0 Å, Ir₂ at 1.6 Å, Si at 2.6 Å"], "other_endings": ["in the same DFT with Ir₃Si₄ ending in Si, Ir₂ at 1.0 Å, Si at 1.6 Å, Si at 2.6 Å, which ranks 0.25 J/m² behind: contact potential −0.25 eV and work of separation 3.74 J/m², with a bare work function of 4.86 eV for Ir₃Si₄ and Si–Ir nearest across (its joined cell's furthest atom, of Si, moved 0.97 Å)", "in the same DFT with Ir₃Si₄ ending in Si, Ir at 0.3 Å, Ir at 1.5 Å, Si at 1.9 Å, which ranks 0.30 J/m² behind: contact potential −0.36 eV and work of separation 3.68 J/m², with a bare work function of 4.75 eV for Ir₃Si₄ and Si–Ir nearest across (its joined cell's furthest atom, of Si, moved 1.57 Å; less sure, for a rearranged joined cell)"], "bonding": "shortest distance across 2.30 Å (Si–Ir, the film's atom first); contacts within 1.17 times their covalent radii and 0.7 Å of both atoms' shortest: Si–Ir 20.7 per nm² at 2.30–2.91 Å, Si–Si 1.6 per nm² at 2.32 Å, Ir–Ir 6.4 per nm² at 2.82–2.97 Å", "structure": {"cell_A": [[3.976, 5.265, 0.0], [-7.953, 5.265, 0.0], [0.0, 0.0, 48.0]], "symbols": "Ir Si Ir Ir Si Ir Ir Si Ir Ir Si Ir Ir Si Ir Ir Si Ir Ir Si Ir Ir Si Ir Ir Si Ir Ir Si Ir Ir Si Ir Ir Si Ir Ir Si Ir Ir Si Ir Ir Si Ir Ir Si Ir Ir Si Ir Ir Si Ir Ir Si Ir Ir Si Ir Ir Si Ir Ir Si Ir Ir Si Ir Ir Si Ir Si Ir Ir Si Si Si Ir Ir Si Si Ir Ir Si Si Si Ir Ir Si Si Si Ir Ir Si Si Ir Ir Si Si Si Ir Ir Si Si Si Ir Ir Si Si Ir Ir Si Si Si Ir Ir Si Si Si Ir Ir Si Si Ir Ir Si Si Si Ir Ir Si Si Si Ir Ir Si Si Ir Ir Si Si Si Ir Ir Si Si Si Ir Ir Si Si Ir Ir Si Si", "substrate_atoms": 72, "positions_from_the_learned_potential_A": [[-2.98, 6.91, 7.43], [-2.98, 9.32, 7.58], [-0.99, 5.34, 8.19], [-0.99, 8.05, 8.92], [-2.98, 6.83, 9.77], [-2.98, 9.66, 10.0], [-0.99, 6.11, 11.04], [-4.97, 3.7, 11.27], [-2.98, 7.76, 12.06], [-6.96, 5.14, 12.78], [-0.99, 6.35, 13.54], [-4.97, 3.48, 13.75], [-2.98, 7.05, 14.87], [-2.98, 9.45, 15.08], [-0.99, 5.39, 15.84], [-1.0, 8.04, 16.58], [-3.0, 6.84, 17.37], [-2.98, 9.68, 17.57], [-1.0, 6.13, 18.62], [-4.99, 3.69, 18.94], [-3.0, 7.78, 19.73], [-6.97, 5.18, 20.57], [-0.97, 6.26, 21.0], [-1.14, 8.54, 21.65], [1.0, 1.65, 7.43], [1.0, 4.06, 7.58], [-4.97, 5.34, 8.19], [-4.97, 8.05, 8.92], [0.99, 1.56, 9.77], [1.0, 4.4, 10.0], [-4.97, 6.11, 11.04], [-4.97, 8.96, 11.27], [1.0, 2.5, 12.06], [0.99, 5.14, 12.78], [-4.97, 6.35, 13.54], [-4.97, 8.74, 13.75], [0.99, 1.79, 14.87], [0.99, 4.18, 15.08], [-4.97, 5.39, 15.84], [-4.98, 8.03, 16.6], [1.01, 1.56, 17.35], [1.0, 4.42, 17.57], [-4.97, 6.1, 18.65], [-4.95, 9.01, 18.97], [1.03, 2.51, 19.71], [1.07, 5.21, 20.36], [-5.02, 6.4, 21.06], [-5.06, 8.67, 21.57], [1.0, 6.91, 7.43], [-2.98, 4.06, 7.58], [2.99, 5.34, 8.19], [-0.99, 2.78, 8.92], [0.99, 6.83, 9.77], [-2.98, 4.4, 10.0], [-0.99, 0.85, 11.04], [-0.99, 3.7, 11.27], [-2.98, 2.5, 12.06], [-2.98, 5.14, 12.78], [-0.99, 1.08, 13.54], [-0.99, 3.48, 13.75], [0.99, 7.05, 14.87], [-2.98, 4.18, 15.08], [2.98, 5.39, 15.84], [-0.99, 2.77, 16.58], [0.99, 6.85, 17.38], [-2.99, 4.42, 17.56], [-0.98, 0.86, 18.63], [-1.0, 3.72, 18.92], [-3.01, 2.53, 19.72], [-3.08, 5.17, 20.4], [-0.87, 1.41, 20.92], [-0.94, 3.65, 21.44], [-1.46, 8.81, 40.57], [-2.06, 6.58, 40.25], [-3.59, 4.21, 39.18], [-0.31, 7.21, 38.85], [-2.79, 6.41, 38.07], [-4.55, 3.85, 37.08], [-1.05, 6.96, 36.47], [-2.4, 4.48, 36.44], [-2.87, 2.34, 35.45], [-2.21, 8.49, 34.65], [-0.41, 7.11, 33.65], [-3.03, 4.34, 33.62], [-2.56, 6.49, 33.03], [-4.72, 3.78, 32.03], [-3.62, 8.06, 31.27], [-1.47, 6.82, 30.92], [-4.07, 3.96, 29.72], [-1.93, 2.72, 29.37], [-0.84, 7.01, 28.61], [-2.98, 4.32, 27.6], [-2.56, 6.49, 27.05], [-5.13, 3.68, 27.04], [-3.35, 2.37, 25.95], [-2.65, 8.47, 25.21], [-2.96, 6.26, 24.3], [-4.56, 4.03, 24.29], [-0.8, 7.04, 23.58], [-2.94, 4.48, 22.6], [1.19, 1.79, 40.57], [-3.38, 10.09, 40.25], [-4.92, 7.72, 39.18], [-5.62, 5.45, 38.85], [-4.11, 9.92, 38.07], [-5.88, 7.36, 37.08], [-6.35, 5.2, 36.47], [-3.72, 7.99, 36.44], [-4.19, 5.85, 35.45], [0.45, 1.47, 34.65], [-5.71, 5.35, 33.65], [-4.35, 7.85, 33.62], [-3.89, 10.0, 33.03], [-6.05, 7.29, 32.03], [-0.97, 1.05, 31.27], [-6.78, 5.07, 30.92], [-5.4, 7.47, 29.72], [-3.26, 6.23, 29.37], [-6.14, 5.26, 28.61], [-4.36, 7.82, 27.59], [-3.86, 9.96, 26.98], [-6.5, 7.17, 26.89], [-4.7, 5.82, 25.97], [0.03, 1.37, 24.93], [-4.44, 9.67, 24.13], [-5.74, 7.13, 24.0], [-6.47, 5.17, 22.96], [-3.2, 7.9, 22.65], [-0.14, 5.3, 40.57], [-0.73, 3.07, 40.25], [1.71, 5.96, 39.18], [1.01, 3.7, 38.85], [-1.46, 2.9, 38.07], [0.75, 5.61, 37.08], [0.27, 3.45, 36.47], [-1.07, 0.97, 36.44], [2.43, 4.1, 35.45], [-0.88, 4.98, 34.65], [0.91, 3.6, 33.65], [2.27, 6.09, 33.62], [-1.24, 2.98, 33.03], [0.58, 5.54, 32.03], [-2.29, 4.55, 31.27], [-0.15, 3.31, 30.92], [1.23, 5.72, 29.72], [3.37, 4.48, 29.37], [0.49, 3.5, 28.61], [2.31, 6.07, 27.58], [-1.21, 2.96, 27.0], [0.13, 5.44, 27.12], [1.95, 4.03, 26.02], [-1.22, 4.9, 25.19], [-1.74, 2.87, 24.16], [0.91, 5.61, 24.48], [0.49, 3.42, 23.33], [1.89, 5.45, 22.5]], "relaxed_positions_A": [[-2.98, 6.91, 7.43], [-2.98, 9.32, 7.58], [-0.99, 5.34, 8.19], [-0.99, 8.05, 8.92], [-2.98, 6.83, 9.77], [-2.98, 9.66, 10.0], [-0.99, 6.11, 11.04], [-4.97, 3.7, 11.27], [-2.98, 7.76, 12.06], [-6.96, 5.14, 12.78], [-0.99, 6.35, 13.54], [-4.97, 3.48, 13.75], [-2.98, 7.05, 14.87], [-2.98, 9.45, 15.08], [-0.99, 5.39, 15.84], [-1.0, 8.04, 16.58], [-3.0, 6.83, 17.37], [-2.98, 9.67, 17.57], [-0.99, 6.14, 18.61], [-4.99, 3.69, 18.96], [-2.99, 7.77, 19.76], [-7.0, 5.16, 20.57], [-0.99, 6.28, 20.98], [-1.14, 8.56, 21.68], [1.0, 1.65, 7.43], [1.0, 4.06, 7.58], [-4.97, 5.34, 8.19], [-4.97, 8.05, 8.92], [0.99, 1.56, 9.77], [1.0, 4.4, 10.0], [-4.97, 6.11, 11.04], [-4.97, 8.96, 11.27], [1.0, 2.5, 12.06], [0.99, 5.14, 12.78], [-4.97, 6.35, 13.54], [-4.97, 8.74, 13.75], [0.99, 1.79, 14.87], [0.99, 4.18, 15.08], [-4.97, 5.39, 15.84], [-4.97, 8.02, 16.62], [1.0, 1.55, 17.35], [1.0, 4.41, 17.57], [-4.98, 6.09, 18.67], [-4.95, 8.99, 18.98], [1.01, 2.51, 19.7], [1.04, 5.22, 20.4], [-5.06, 6.39, 21.08], [-5.09, 8.67, 21.57], [1.0, 6.91, 7.43], [-2.98, 4.06, 7.58], [2.99, 5.34, 8.19], [-0.99, 2.78, 8.92], [0.99, 6.83, 9.77], [-2.98, 4.4, 10.0], [-0.99, 0.85, 11.04], [-0.99, 3.7, 11.27], [-2.98, 2.5, 12.06], [-2.98, 5.14, 12.78], [-0.99, 1.08, 13.54], [-0.99, 3.48, 13.75], [0.99, 7.05, 14.87], [-2.98, 4.18, 15.08], [2.98, 5.39, 15.84], [-0.99, 2.77, 16.6], [1.0, 6.83, 17.36], [-2.99, 4.42, 17.57], [-0.98, 0.83, 18.64], [-0.99, 3.74, 18.93], [-2.99, 2.52, 19.7], [-3.09, 5.17, 20.44], [-0.88, 1.41, 20.93], [-0.96, 3.64, 21.47], [-1.45, 8.79, 40.64], [-2.05, 6.57, 40.31], [-3.58, 4.2, 39.24], [-0.3, 7.2, 38.91], [-2.78, 6.4, 38.13], [-4.54, 3.84, 37.14], [-1.04, 6.95, 36.53], [-2.38, 4.47, 36.5], [-2.85, 2.33, 35.52], [-2.19, 8.47, 34.72], [-0.4, 7.1, 33.72], [-3.02, 4.33, 33.69], [-2.55, 6.48, 33.09], [-4.71, 3.77, 32.09], [-3.6, 8.05, 31.33], [-1.46, 6.81, 30.98], [-4.06, 3.95, 29.78], [-1.92, 2.71, 29.44], [-0.82, 7.0, 28.67], [-2.97, 4.3, 27.67], [-2.55, 6.47, 27.11], [-5.11, 3.68, 27.08], [-3.31, 2.36, 25.98], [-2.62, 8.48, 25.24], [-2.94, 6.29, 24.32], [-4.51, 4.02, 24.34], [-0.78, 7.04, 23.61], [-2.91, 4.5, 22.65], [1.2, 1.77, 40.64], [-3.37, 10.08, 40.31], [-4.91, 7.71, 39.24], [-5.6, 5.44, 38.91], [-4.1, 9.91, 38.13], [-5.86, 7.35, 37.14], [-6.34, 5.19, 36.53], [-3.71, 7.98, 36.5], [-4.18, 5.84, 35.52], [0.46, 1.46, 34.72], [-5.7, 5.34, 33.72], [-4.34, 7.84, 33.69], [-3.87, 9.99, 33.09], [-6.03, 7.28, 32.09], [-0.95, 1.03, 31.33], [-6.76, 5.06, 30.98], [-5.38, 7.46, 29.78], [-3.24, 6.22, 29.44], [-6.12, 5.24, 28.67], [-4.35, 7.8, 27.64], [-3.85, 9.95, 27.03], [-6.47, 7.17, 26.92], [-4.66, 5.82, 26.0], [0.07, 1.38, 24.97], [-4.43, 9.67, 24.15], [-5.73, 7.07, 23.98], [-6.43, 5.1, 22.98], [-3.22, 7.89, 22.65], [-0.12, 5.28, 40.64], [-0.72, 3.06, 40.31], [1.72, 5.95, 39.24], [1.02, 3.69, 38.91], [-1.45, 2.89, 38.13], [0.76, 5.6, 37.14], [0.29, 3.44, 36.53], [-1.06, 0.96, 36.5], [2.45, 4.08, 35.52], [-0.87, 4.96, 34.72], [0.93, 3.59, 33.72], [2.29, 6.08, 33.69], [-1.22, 2.97, 33.09], [0.59, 5.53, 32.09], [-2.28, 4.54, 31.33], [-0.14, 3.3, 30.98], [1.24, 5.7, 29.78], [3.38, 4.46, 29.44], [0.5, 3.49, 28.67], [2.34, 6.06, 27.65], [-1.2, 2.96, 27.07], [0.17, 5.45, 27.14], [1.98, 4.04, 26.06], [-1.23, 4.91, 25.25], [-1.69, 2.87, 24.23], [0.91, 5.59, 24.49], [0.54, 3.39, 23.31], [1.93, 5.46, 22.53]], "largest_force_eV_per_A": 0.055}, "run_times": ["structure search with the learned potential PET-MAD and D3 (156 atoms): 270 s on 16 vCPUs (Intel Xeon).", "r²SCAN+rVV10 relaxation of a slab in our DFT code, 7 runs (72 to 156 atoms): 106 to 1,690 s each on 16 vCPUs (AMD EPYC, Intel Xeon).", "r²SCAN+rVV10 single point of a slab in our DFT code, 3 runs (156 atoms): 274 to 443 s each on 60 vCPUs (Intel Xeon).", "r²SCAN+rVV10 single point of a slab in our DFT code, 4 runs (72 to 84 atoms): 93 to 277 s each on 16 vCPUs (AMD EPYC, Intel Xeon)."]}